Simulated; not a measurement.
{"formula": "Mg3ZnSn2", "space_group": "Ibam", "property": "optical response and colour of a metal", "method": {"name": "r²SCAN", "program": "dft", "known_error": "In our tests on 21 metals, its reflectance near 633 nm missed the measured one by 4 percentage points in the median, but by 19 to 28 in copper, TiN and AuAl₂, and in an earlier test by 38 in VN."}, "notes": ["The spectrum is that of independent particles, without local fields or spin–orbit coupling. The free electrons' damping isn't calculated, but taken as 0.1 eV. The transitions between bands are smeared by 0.1 eV, and their lifetimes, which would smooth peaks and dips, are left out.", "A reflectance is a flat surface's at normal incidence, and the colour is that of its mirror reflection in daylight. They and ε are means over polarisations. The film is free-standing and has that mean ε, and the sunlight is AM1.5G. The sphere is far smaller than the wavelength, and a value for a range is a mean over photon energy.", "The lowest plasmon is taken as the first energy at which ε₁ rises through zero with an ε₂ under 2, or under 5 if that zero is sharp. The strongest peak of energy loss can lie far higher. Over 8 eV ε₁ often grazes zero, so the plasmon can be many eV wide, and another zero could have counted. Its energy hasn't been tested against measurement.", "The remaining notes are on the crystal's structure and ground state.", "r²SCAN puts grey tin, the reference for Sn, about 0.1 eV per atom too far below white tin, the metal (against the real difference in Mehl et al., arXiv:2010.07168). So a metal's formation energy can be about 0.1 eV too high for each Sn atom, as our fit to measured intermetallics also finds, with a wide scatter. That changes its energy above the hull only where elemental Sn is a competing phase."], "structure": {"cell": {"a": 5.959, "b": 14.329, "c": 6.375}, "sites": [["Mg", "4a", 0, 0, 0.25], ["Mg", "8j", 0.2471, 0.1694, 0], ["Zn", "4b", 0.5, 0, 0.25], ["Sn", "8j", 0.2402, 0.3707, 0]], "relaxed_in": "r²SCAN", "starting_structure": "a calculated one from the Alexandria database"}, "values": {"unscreened_plasma_energy_of_free_electrons_eV": 4.35, "least_unscreened_plasma_energy_over_polarisations_eV": 3.58, "polarisation_of_plasmon_and_onset": "along c", "lowest_plasmon_eV": 12.7, "interband_onset_eV": null, "reflectance_percent": {"450 nm": 71, "550 nm": 69, "633 nm": 61, "650 nm": 59}, "permittivity_at_633_nm": {"ε1": 37, "ε2": 40}, "interband_ε2": {"0.5 eV": 31, "0.75 eV": 18, "1 eV": 12, "1.25 eV": 9.8, "1.5 eV": 11, "2 eV": 46, "3 eV": 21, "5 eV": 3.5}, "colour_CIELAB": {"L*": 86, "a*": -4, "b*": -3, "C*": 5}, "sunlight_absorbed_by_an_opaque_piece_percent": 41, "daylight_through_a_10_nm_film_percent": 6, "width_of_hyperbolic_range_eV": 0.0, "absorption_of_a_small_sphere_in_water_um2_per_um3": {"400 to 700 nm": 6.2, "700 to 1350 nm": 4.5}, "mean_interband_ε2_from_800_to_2500_nm": 15}, "ground_state": {"method": "r²SCAN", "program": "dft", "energy_above_hull_meV_per_atom": 102, "magnetic_order": "none"}, "notes_on_the_results": {"notes": ["The free electrons' plasma energy is 4.35 eV (4.2 along a, 3.6 along b and 5.2 along c). The plasmon is given for light polarised along c, where the crystal conducts best. That polarisation's ε₁ first rises through zero at 1.18 eV, but with an ε₂ of 11 that is too damped to count as a plasmon. The lowest zero that is sharp, or has little loss, is the plasmon at 12.70 eV.", "Up to 8 eV, the mean ε₂ of the transitions between bands has a local peak of 59 at 2.2 eV. For light polarised along c, the ε₂ of the transitions between bands is already over 1 at 0.3 eV, the lowest energy that is looked at, so no onset is given. A clear window, in which it stays under 1 just above the plasmon, is looked for only where the plasmon lies under 5 eV.", "At 633 nm, depending on the polarisation, it reflects 60% along a, 64% along b and 57% along c, a contrast of 8 points by the unrounded values.", "Between 0.5 and 5 eV, a small sphere of it in water absorbs with its most prominent peak at 1.16 eV, where its cross-section for each volume is 7.0 μm² per μm³ and ε is −1.6 + 11i for the polarisation that absorbs most. By 5 eV that cross-section has risen further, to 77. The sphere's plasmon needs ε₁ near −3.5 and a small ε₂.", "From 0.85 eV to 1.18 eV, ε₁ is negative for one polarisation and positive for another. But to count as hyperbolic it has to be larger in size than ε₂ in both, and no such range is 0.05 eV wide. Within that stretch it comes nearest at 1.01 eV, where ε is −1.0 + 14i along a, 8.0 + 11i along b and −10 + 15i along c."]}, "run_times": {"this_property": ["r²SCAN single point with independent-particle optics (12 atoms, 240 k-points, 120-point k-mesh for the optics, 150 bands, k·p interpolation between the k-points): 2.0 min on 4 vCPUs (AMD EPYC)."]}}